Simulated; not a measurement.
{"material": "amorphous SiO₂/largely crystalline HfO₂ with an oxide layer of 75% Dy and 25% Zr", "family": "dipole layers between amorphous silica and largely crystalline hafnia", "design": {"dopant": "Dy", "codopant": "Zr", "share": 25}, "added_cations_1e14_per_cm2": {"Dy": 5.44, "Zr": 1.81}, "method": "Learned potentials made this structure. NEP89 quenched the two films, and PET-MAD relaxed them, and then, with every mass set to 25 u, melted the middle of the stack at 5000 K, held it at 3200 K for 4.5 ps, cooled it to 1400 K in 9 ps and then to 100 K, and relaxed it. r²SCAN in our DFT code at 500 eV (PAW, Γ point, dipole correction) then relaxed it for up to 12 steps, towards 0.12 eV/Å. Atoms tagged 0 stayed where the potentials put them, and those tagged 2 moved as one body. The undoped stacks' and crystalline oxides' values were calculated beforehand in our DFT code, with the same PAW files. A threshold shift is the vacuum step of a blank, which is the same stack with a layer of HfO₂, less this stack's. The learned potential is poor for open 4f shells, so it melted Y in place of Dy, and only the DFT relaxation tells the two apart. There Dy is trivalent, with its 4f electrons held in the core, so their levels are left out of the gap.", "check_against_measurements": "This method missed its check: for six elements, differences between mean shifts were 0.32 V off, where 0.25 was allowed and predicting no change gives 0.44. That supports a large change's direction, and not its size. The other quantities are unchecked. Measured with Dy alone, in other stacks: about −0.25 V from a 1 nm cap, of which an unknown share reached the interface (Van Elshocht et al., Journal of Vacuum Science and Technology B 27, 209, 2009). No measured shift was compared for Zr.", "limits": "There is no silicon channel, gate metal or fixed charge, and the layer was put at the interface by hand. The potentials have no explicit long-range electrostatics. PET-MAD's energies favour large dipoles more than r²SCAN's do, so it probably exaggerates differences between layers. The slab's free faces can set its gap. The melt's height is fixed by an assumed volume for each oxide, which the added thickness mostly repeats.", "note": "This is one small glass. Its step scatters from glass to glass by 0.6 to 1.2 V, depending on the layer, so only the mean of many is a prediction. A state's shares are as our DFT code divides it among the atoms, and another division would give other shares.", "caution": "Some of these results are doubtful; see the notes after them.", "zero_of_the_shifts": "The blank only adds HfO₂ to HfO₂, which should shift nothing, yet its vacuum step lies 0.26 ± 0.05 V from that of the stack with no layer, for an unknown cause. So the zero of these shifts is unsure by about that much, and those from the blank were mostly more negative than the measured ones.", "threshold_shift_of_all_cells_V": {"mean": -0.361, "standard_error": 0.074, "cells": 127, "mean_from_the_stack_with_no_layer": -0.1}, "r2SCAN": {"vacuum_step_hafnia_less_silica_eV": -0.449, "slab_gap_eV": 3.976, "highest_filled_state_shares": {"O": 0.96, "Si": 0.0, "Hf": 0.04, "Dy": 0.0, "Zr": 0.0}, "lowest_empty_state_shares": {"O": 0.39, "Si": 0.01, "Hf": 0.15, "Dy": 0.13, "Zr": 0.33}, "threshold_shift_V": -0.641, "largest_force_left_eV_per_angstrom": 0.89, "dopants": {"Dy": {"effective_coordination_number": 5.02, "oxygen_bond_angstrom": 2.248, "share_of_its_oxygens_on_Si": 0.12, "share_of_its_oxygens_on_Hf": 0.85}, "Zr": {"effective_coordination_number": 5.27, "oxygen_bond_angstrom": 2.086, "share_of_its_oxygens_on_Si": 0.08, "share_of_its_oxygens_on_Hf": 0.75}}, "Si_O_Si_bridges": 46, "oxygens_on_one_Si": 4, "O_O_bonds": 0}, "structure_from_the_learned_potentials": {"cell_angstrom": [10.5, 10.5, 29.0], "elements": "O O O Si O O Si Si O O O O O O Si O O Si Si O O O Si O O Si Si Si Si O O O Si Si O O O O O O O O O Si O Si O O O O O O Si Si Si O Si O Si O Si O O Si O Si Si O O O O O O O Hf Hf O O O Hf O O O Hf O Hf Hf O O O O Hf O Hf O O Hf O Hf O Hf O O Hf O Hf O O O O O O Hf O O O O Hf Hf Hf O O O O O Hf O Hf O O O Hf Hf Hf O O Hf O Hf O O O O O O Dy O O O O O O Zr O O O Zr Dy O O Dy Dy O Dy Dy", "tags": "010101000100110001111001111100000010100001110011001100111000000011110011212111122111122221111111211112222122122221112211222111121211211221221121111111111111111111111", "positions_angstrom": [[1.491, 1.993, 8.663], [2.508, 3.654, 10.484], [9.067, 2.102, 5.157], [5.037, 8.886, 11.616], [9.126, 8.83, 7.315], [1.67, 5.896, 11.039], [10.117, 4.784, 8.039], [3.852, 3.66, 6.326], [1.049, 8.034, 7.382], [3.798, 1.605, 10.005], [8.272, 7.332, 5.314], [5.706, 0.946, 7.884], [7.336, 2.168, 9.575], [0.356, 10.087, 8.986], [5.2, 6.271, 6.941], [8.322, 10.027, 5.12], [3.523, 3.583, 7.886], [0.716, 0.988, 9.703], [1.924, 4.48, 11.742], [9.831, 7.728, 9.496], [0.564, 8.21, 11.665], [2.605, 4.09, 5.414], [10.39, 8.672, 8.317], [1.611, 0.769, 11.079], [9.191, 6.258, 11.55], [8.468, 2.206, 10.736], [7.618, 10.096, 11.245], [9.602, 4.757, 11.162], [1.323, 4.971, 5.788], [8.034, 4.657, 5.511], [4.728, 7.453, 5.935], [4.507, 6.543, 8.388], [7.152, 0.854, 8.635], [3.943, 8.838, 6.231], [2.645, 7.894, 9.984], [4.949, 4.838, 6.236], [10.063, 4.693, 9.62], [9.481, 3.463, 7.335], [6.614, 1.457, 5.438], [8.233, 0.871, 7.416], [0.058, 4.29, 5.049], [7.445, 10.109, 9.623], [3.571, 1.4, 12.891], [3.971, 7.925, 9.066], [1.112, 4.947, 7.416], [1.286, 8.006, 5.769], [9.895, 1.809, 10.114], [2.531, 4.359, 13.224], [4.82, 10.1, 5.804], [6.773, 6.34, 7.202], [8.414, 3.68, 11.394], [8.516, 8.816, 11.614], [9.26, 3.594, 5.718], [5.319, 1.043, 6.294], [2.885, 2.748, 9.179], [3.683, 9.783, 11.533], [3.247, 0.85, 11.382], [9.29, 6.03, 7.4], [9.034, 8.709, 5.69], [0.013, 8.662, 5.041], [8.076, 6.075, 6.318], [2.578, 8.879, 5.38], [1.52, 6.485, 5.292], [8.101, 0.973, 5.793], [2.721, 7.436, 12.784], [1.971, 7.431, 11.384], [9.625, 7.756, 11.096], [1.973, 3.743, 15.886], [3.565, 8.89, 7.81], [4.25, 2.17, 5.898], [6.171, 10.041, 11.955], [8.167, 1.02, 11.811], [6.852, 5.41, 23.253], [5.2, 3.653, 19.937], [4.14, 5.648, 23.353], [4.588, 8.879, 19.713], [0.067, 7.32, 20.098], [9.933, 3.893, 18.993], [7.421, 1.331, 15.525], [4.257, 1.745, 23.392], [8.164, 0.296, 23.395], [0.387, 2.027, 14.092], [5.537, 8.933, 17.761], [9.4, 9.01, 19.526], [0.539, 10.224, 20.079], [6.922, 7.338, 22.566], [1.358, 3.604, 21.783], [5.218, 7.36, 23.786], [10.438, 3.528, 23.372], [0.247, 8.918, 17.919], [2.976, 9.276, 18.513], [1.326, 0.323, 18.239], [5.979, 9.629, 15.017], [7.486, 3.337, 16.164], [8.232, 1.319, 20.987], [9.235, 4.07, 15.412], [9.514, 9.118, 23.188], [5.588, 0.145, 19.898], [3.957, 5.232, 19.65], [8.252, 10.288, 18.447], [8.774, 2.292, 19.267], [7.981, 8.096, 23.959], [8.267, 6.22, 21.422], [9.13, 5.147, 22.946], [5.647, 1.994, 21.959], [1.822, 7.707, 14.561], [2.671, 2.154, 22.31], [4.85, 5.435, 21.538], [2.663, 1.718, 18.797], [2.286, 5.06, 22.79], [2.935, 0.037, 23.552], [8.439, 9.051, 21.477], [6.342, 3.916, 21.804], [7.466, 5.259, 17.084], [2.679, 6.922, 20.067], [2.227, 4.209, 20.06], [10.213, 6.807, 23.432], [4.13, 8.974, 23.022], [6.552, 6.981, 17.649], [6.336, 7.685, 14.465], [4.587, 3.695, 23.867], [5.448, 0.055, 23.512], [7.975, 3.335, 22.851], [7.256, 2.419, 17.96], [3.322, 9.296, 14.613], [7.013, 10.228, 16.822], [5.255, 6.896, 19.236], [9.342, 1.839, 22.729], [7.626, 8.223, 16.383], [0.162, 0.39, 23.34], [0.337, 5.934, 17.828], [9.256, 5.652, 19.69], [6.784, 0.155, 21.886], [1.506, 7.426, 18.396], [2.211, 0.287, 16.397], [2.833, 7.388, 23.248], [1.644, 0.258, 21.819], [10.419, 1.692, 18.031], [1.25, 6.865, 22.041], [5.755, 8.809, 21.619], [0.27, 1.969, 21.236], [10.498, 5.155, 21.381], [0.792, 8.834, 22.155], [3.307, 9.554, 21.224], [5.037, 0.763, 16.732], [4.865, 1.883, 18.786], [7.919, 6.664, 14.221], [5.634, 3.397, 15.288], [8.215, 7.29, 18.876], [0.608, 6.095, 14.707], [3.681, 4.668, 17.75], [5.298, 6.65, 15.841], [0.626, 3.877, 14.417], [0.308, 4.129, 12.098], [5.179, 8.35, 10.078], [2.548, 7.548, 16.533], [3.794, 9.445, 16.498], [1.665, 0.385, 14.232], [5.37, 7.763, 12.707], [0.544, 9.086, 14.473], [9.248, 6.35, 15.838], [3.922, 4.784, 15.625], [7.851, 3.987, 20.296], [1.403, 3.604, 18.046], [5.432, 1.197, 14.475]]}, "structure_after_r2SCAN": {"cell_angstrom": [10.5, 10.5, 29.0], "elements": "O O O Si O O Si Si O O O O O O Si O O Si Si O O O Si O O Si Si Si Si O O O Si Si O O O O O O O O O Si O Si O O O O O O Si Si Si O Si O Si O Si O O Si O Si Si O O O O O O O Hf Hf O O O Hf O O O Hf O Hf Hf O O O O Hf O Hf O O Hf O Hf O Hf O O Hf O Hf O O O O O O Hf O O O O Hf Hf Hf O O O O O Hf O Hf O O O Hf Hf Hf O O Hf O Hf O O O O O O Dy O O O O O O Zr O O O Zr Dy O O Dy Dy O Dy Dy", "tags": "010101000100110001111001111100000010100001110011001100111000000011110011212111122111122221111111211112222122122221112211222111121211211221221121111111111111111111111", "positions_angstrom": [[1.491, 1.993, 8.663], [2.407, 3.596, 10.451], [9.067, 2.102, 5.157], [5.118, 8.962, 11.348], [9.126, 8.83, 7.315], [1.871, 5.886, 10.925], [10.117, 4.784, 8.039], [3.852, 3.66, 6.326], [1.049, 8.034, 7.382], [3.793, 1.661, 9.881], [8.272, 7.332, 5.314], [5.706, 0.946, 7.884], [7.326, 2.206, 9.534], [0.278, 10.135, 8.905], [5.2, 6.271, 6.941], [8.322, 10.027, 5.12], [3.523, 3.583, 7.886], [0.658, 1.01, 9.643], [1.935, 4.477, 11.708], [10.087, 7.706, 9.549], [0.831, 8.125, 11.818], [2.605, 4.09, 5.414], [10.39, 8.672, 8.317], [1.555, 0.686, 10.988], [9.236, 6.358, 11.542], [8.434, 2.275, 10.718], [7.798, 10.108, 11.265], [9.563, 4.849, 11.106], [1.323, 4.971, 5.788], [8.034, 4.657, 5.511], [4.728, 7.453, 5.935], [4.507, 6.543, 8.388], [7.152, 0.854, 8.635], [3.943, 8.838, 6.231], [2.986, 7.932, 10.27], [4.949, 4.838, 6.236], [10.07, 4.75, 9.601], [9.481, 3.463, 7.335], [6.614, 1.457, 5.438], [8.233, 0.871, 7.416], [0.058, 4.29, 5.049], [7.497, 10.156, 9.656], [3.229, 1.718, 12.653], [4.066, 7.958, 9.053], [1.112, 4.947, 7.416], [1.286, 8.006, 5.769], [9.874, 1.859, 10.114], [2.534, 4.377, 13.161], [4.82, 10.1, 5.804], [6.773, 6.34, 7.202], [8.376, 3.775, 11.331], [8.958, 9.044, 11.519], [9.26, 3.594, 5.718], [5.319, 1.043, 6.294], [2.852, 2.775, 9.136], [3.957, 10.066, 11.364], [3.193, 0.96, 11.248], [9.29, 6.03, 7.4], [9.034, 8.709, 5.69], [0.013, 8.662, 5.041], [8.076, 6.075, 6.318], [2.578, 8.879, 5.38], [1.52, 6.485, 5.292], [8.101, 0.973, 5.793], [2.618, 7.058, 13.16], [2.264, 7.278, 11.59], [9.877, 7.795, 11.142], [1.39, 4.282, 15.558], [3.565, 8.89, 7.81], [4.25, 2.17, 5.898], [6.461, 9.658, 12.052], [8.12, 1.107, 11.8], [6.143, 6.156, 22.72], [4.579, 4.456, 19.36], [3.431, 6.393, 22.82], [3.882, 9.577, 19.192], [-0.552, 8.038, 19.585], [9.271, 4.616, 18.44], [6.688, 2.103, 15.097], [3.547, 2.491, 22.859], [7.455, 1.042, 22.862], [-0.336, 2.444, 13.861], [4.906, 9.662, 17.306], [8.78, 9.748, 19.017], [-0.072, 10.985, 19.503], [6.212, 8.084, 22.033], [0.649, 4.349, 21.25], [4.509, 8.106, 23.252], [9.729, 4.274, 22.839], [-0.374, 9.622, 17.392], [2.344, 9.964, 17.905], [0.725, 1.024, 17.627], [5.052, 10.375, 14.669], [6.837, 4.103, 15.852], [7.529, 2.053, 20.478], [8.63, 4.686, 15.104], [8.805, 9.864, 22.655], [4.913, 0.853, 19.403], [3.318, 6.012, 19.087], [7.645, 11.068, 17.985], [8.209, 2.96, 18.789], [7.271, 8.842, 23.426], [7.558, 6.966, 20.888], [8.421, 5.893, 22.413], [4.938, 2.74, 21.426], [1.119, 8.185, 14.2], [1.961, 2.9, 21.777], [4.141, 6.18, 21.005], [2.001, 2.423, 18.317], [1.577, 5.806, 22.256], [2.226, 0.782, 23.019], [7.73, 9.797, 20.944], [5.633, 4.662, 21.271], [6.944, 6.024, 16.73], [2.117, 7.75, 19.56], [1.589, 5.003, 19.588], [9.504, 7.553, 22.899], [3.42, 9.72, 22.489], [5.94, 7.774, 17.18], [5.858, 8.45, 14.078], [3.878, 4.441, 23.334], [4.739, 0.801, 22.979], [7.266, 4.08, 22.318], [6.615, 3.108, 17.559], [2.523, 9.684, 13.996], [6.334, 11.006, 16.408], [4.67, 7.636, 18.757], [8.632, 2.585, 22.196], [6.988, 9.081, 15.892], [-0.547, 1.136, 22.806], [-0.295, 6.667, 17.307], [8.529, 6.341, 19.167], [6.075, 0.9, 21.353], [0.869, 8.142, 17.928], [1.669, 0.9, 15.767], [2.124, 8.134, 22.715], [0.934, 1.004, 21.286], [9.823, 2.399, 17.479], [0.541, 7.611, 21.508], [5.046, 9.555, 21.086], [-0.478, 2.744, 20.649], [9.786, 5.891, 20.841], [0.083, 9.58, 21.622], [2.603, 10.338, 20.686], [4.344, 1.514, 16.41], [4.194, 2.586, 18.376], [7.408, 7.376, 13.854], [4.999, 4.293, 15.029], [7.637, 8.081, 18.341], [0.009, 6.484, 14.273], [2.908, 5.602, 17.215], [4.781, 7.451, 15.433], [-0.029, 4.281, 14.258], [0.293, 4.271, 12.003], [5.382, 8.556, 9.797], [1.92, 8.15, 16.058], [3.204, 10.018, 15.867], [0.922, 0.78, 13.692], [4.887, 7.755, 12.365], [-0.247, 9.527, 14.151], [8.707, 6.989, 15.473], [3.222, 5.671, 15.013], [7.23, 4.713, 19.795], [0.792, 4.324, 17.642], [4.61, 2.193, 14.365]]}, "notes_on_the_results": {"known_limit": "Where our DFT code holds a lanthanide's 4f shell in the core, it uses pslibrary's PAW files with an added f projector. That projector was set by agreement with VASP, so a repeat in VASP isn't wholly independent. "}, "run_times": ["melt and quench of 2 cells with the learned potential PET-MAD, 64 runs (165 atoms): 3,005 to 5,240 s each on 4 vCPUs (AMD EPYC).", "r²SCAN relaxation in our DFT code, 128 runs (165 atoms): 149 to 958 s each on 16 vCPUs (AMD EPYC, Intel Xeon).", "HSE06 single point in our DFT code, 4 runs (165 atoms): 611 to 1,019 s each on 16 vCPUs (AMD EPYC, Intel Xeon)."]}